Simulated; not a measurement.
{"formula": "BaSrCeCrO6", "space_group": "P1", "property": "orbital make-up of the electronic states", "method": {"name": "r²SCAN+U (U = 1 eV on Ce and 1 eV on Cr), with Löwdin's projections of the states", "program": "dft", "known_error": "We haven't tested it with a U on an f shell, and without a U another choice of orbitals often changes a share by 10 to 60% of itself, and typically moves a centre by 0.1 eV, or by 0.3 for an early metal's d and 0.7 for a metal's p."}, "notes": ["The DFT code projects the states on free atoms' orbitals, made orthogonal by Löwdin's method, and our own script averages over energy, so counts and shares are approximate.", "A shell's centre is the mean energy of the middle 80% of its filled states, over all its element's atoms, and its marks are the means around their 10% and 90% points. Its count includes its share of the bonds, so a formally empty shell has one too.", "What a shell has below the lowest energy that is counted, as in the 2s bands of N, O and F, is left out, so its count can be short.", "Energies are from the valence-band top, and states are counted down to −12 eV, or −17 for Ba 5p. A shell may have gaps between its marks, so its centre is a mean and needn't be a level. Weight in a distant band can pull a mark far out, and the centre too.", "The U lowers the filled states of the shell that it acts on and raises the empty ones, so these figures depend on its size.", "The shares of the highest filled and the lowest empty state are means over any states that are degenerate with them. Those within 0.3 eV can differ, since a flatter band nearby can outweigh that state.", "The rest of the states lies in shells that aren't named, such as most elements' outer s, or in no orbital, as between the atoms. Most metals' empty p shells aren't projected on, so their neighbours' counts and shares take in part of that weight.", "The empty d shells of Ba and Sr are projected on for the shares, and not for the counts.", "The d shells of Ba, Sr and Ce are wide enough to take in part of the neighbours' states, so their weight in the filled states can be too high.", "These states are calculated without spin–orbit coupling, which would split Ba 5p and Ce 4f.", "The remaining notes are on the crystal's structure and ground state.", "r²SCAN+U can choose the wrong magnetic order, or give one to a crystal that really has none.", "With a U, an order of the d orbitals can distort a crystal far more than it really does."], "caution": "The crystal's structure or ground state is in some doubt; see the notes after the results.", "values": {"filled_shells": {"Ba 5p": {"electrons_per_atom": 5.9, "centre_eV": -10.84, "lower_mark_eV": -11.0, "upper_mark_eV": -9.6}, "Ce 5d": {"electrons_per_atom": 1.6, "centre_eV": -3.01, "lower_mark_eV": -5.2, "upper_mark_eV": -1.4}, "Ce 4f": {"electrons_per_atom": 0.9, "centre_eV": -1.65, "lower_mark_eV": -3.1, "upper_mark_eV": -0.6}, "Cr 3d": {"electrons_per_atom": 3.9, "centre_eV": -2.8, "lower_mark_eV": -4.3, "upper_mark_eV": -0.1}, "O 2p": {"electrons_per_atom": 4.9, "centre_eV": -2.19, "lower_mark_eV": -4.0, "upper_mark_eV": -0.7}}, "shares_within_0.3_eV_of_the_valence_band_top_percent": {"Cr 3d": 46, "O 2p": 43, "Ce 4f": 2, "Ce 5d": 2, "Ba 5d": 2, "Sr 4d": 1, "the rest": 4}, "shares_within_0.3_eV_of_the_conduction_band_bottom_percent": {"Cr 3d": 66, "O 2p": 18, "Ce 4f": 6, "Ce 5d": 4, "Ba 5d": 1, "Sr 4d": 1, "the rest": 3}, "shares_of_the_highest_filled_state_percent": {"O 2p": 47, "Cr 3d": 44, "Ce 4f": 3, "Ce 5d": 2, "Ba 5d": 1, "Sr 4d": 1, "the rest": 4}, "shares_of_the_lowest_empty_state_percent": {"Cr 3d": 70, "O 2p": 14, "Ce 5d": 9, "Ce 4f": 3, "Ba 5d": 2, "Sr 4d": 1, "the rest": 3}}, "structure": {"cell": {"a": 5.789, "b": 5.822, "c": 5.837, "alpha": 119.88, "beta": 119.32, "gamma": 90.37}, "sites": [["Ba", "1a", 0, 0, 0], ["Sr", "1a", 0.4966, 0.5003, 0.9899], ["Ce", "1a", 0.2509, 0.7484, 0.4996], ["Cr", "1a", 0.7536, 0.2499, 0.5005], ["O", "1a", 0.0118, 0.0571, 0.5102], ["O", "1a", 0.0169, 0.5103, 0.9758], ["O", "1a", 0.4946, 0.4608, 0.5118], ["O", "1a", 0.4957, 0.9803, 0.0249], ["O", "1a", 0.5582, 0.0257, 0.5407], ["O", "1a", 0.914, 0.4876, 0.4436]], "relaxed_in": "r²SCAN+U (U = 1 eV on Ce and 1 eV on Cr)", "starting_structure": "a calculated one from the Alexandria database"}, "ground_state": {"method": "r²SCAN+U", "program": "dft", "energy_above_hull_meV_per_atom": 77, "magnetic_order": "antiferromagnetic"}, "notes_on_the_results": {"notes": ["The highest energy at which Ba 5p holds most of the states is −10.58 eV, and the next band begins 5.85 eV above that.", "The remaining notes are on the crystal's structure and ground state.", "The crystal's structure is within 0.1 Å of space group Cm.", "The crystal's relaxation began in space group F-43m with 10 atoms in the primitive cell, and didn't keep that symmetry.", "The electrons with a U may settle in several states, and this is the lowest that a search found in this cell.", "In our tests on oxides of tetravalent or pentavalent Cr, so narrow a gap in r²SCAN with a U was typically a quarter of HSE06's. So it may be several times too narrow, though the only one that we could set against measurement was too wide."]}, "run_times": {"this_property": ["r²SCAN+U single point with density of states, 2 runs (20 atoms, 100 k-points, 700-point k-mesh for the density of states, spin-polarised): 11 to 14 min each on 16 vCPUs (Intel Xeon).", "Of these, the runs added for the analysis of the shells (methods run: r²SCAN+U) used 3.7 vCPU-hours.", "Of these, the runs added for the analysis of the band edges (methods run: r²SCAN+U) used 2.9 vCPU-hours.", "A calculation may also rest on runs that weren't added for it."]}}